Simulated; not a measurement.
{"formula": "Tl2TeI2Cl4", "space_group": "I4/m", "property": "lattice thermal conductivity", "of": {"temperature_K": 300}, "method": {"name": "the phonons' Boltzmann equation with three-phonon, four-phonon and isotope scattering, and wave-like tunnelling between branches, on forces from r²SCAN+rVV10", "program": "The DFT code, phono3py 4.13 and FourPhonon 1.3, with our own scripts for the force constants", "known_error": "In our tests near 300 K, some in PBEsol, crystals that were too anharmonic for this method or had imaginary modes came out at 0.3 to 4 times the measured value."}, "notes": ["I and Cl are ordered here on sites with like surroundings, over which a real sample may mix them at random. The conductivity is the ordered model's. Scattering by disorder is left out, so the disordered alloy's may be several times lower, above all where it mixes unlike masses.", "Wavevectors q are in the reciprocal axes of the conventional cell.", "The vibrations are calculated without spin–orbit coupling, which can shift them with such heavy atoms.", "The remaining notes are on the crystal's structure and ground state.", "Without spin–orbit coupling, the gap in r²SCAN+rVV10 of a halide of Tl or Pb is typically about 10% too narrow."], "caution": "Some of these results are doubtful; see the notes after them.", "values": {"conductivity_W_per_m_K": null}, "structure": {"cell": {"a": 7.208, "c": 11.088}, "sites": [["Tl", "4d", 0, 0.5, 0.25], ["Te", "2a", 0, 0, 0], ["I", "4e", 0, 0, 0.2657], ["Cl", "8h", 0.1764, 0.3064, 0]], "relaxed_in": "r²SCAN+rVV10", "starting_structure": "a calculated one, made by putting other elements into a structure from the Materials Project or the Crystallography Open Database and relaxing it with the learned potential PET-OMat"}, "ground_state": {"method": "r²SCAN+rVV10", "program": "dft", "energy_above_hull_meV_per_atom": 8, "magnetic_order": "none"}, "notes_on_the_results": {"notes": ["The conductivity isn't settled, since at 300 K the calculated widths of its phonons are on average 15.9% of their frequencies, counting none as over 100%, and we trust this perturbation theory only up to 8%. Without four-phonon scattering, whose calculated rates are unsure once they are so high, the mean width would be 8.8%. The fitted force constants give no imaginary phonon.", "The solution itself came to 0.27 W/(m K), as a mean over directions. That and the figures below may be far off, and count as no values. In our tests, crystals that were too anharmonic mostly came out at 0.4 to 0.9 times their measured conductivities, but CuI at 4 times. The force constants were fitted to the forces in 132 randomly displaced supercells, with Born charges found by perturbation theory with r²SCAN.", "By direction, the solution came to 0.29 W/(m K) in the plane of a and b, and 0.23 along c.", "The heat capacity is 1.26 MJ/(m³ K). In displacements as large as classical thermal motion's, the cubic forces are 24% of the harmonic ones. The strongest bonds set that figure, which says little of a loosely held atom. Over all the modes, most of which carry little heat, the phonons' widths are on average 15.9% of their frequencies, and would be 8.8% without four-phonon scattering. Four-phonon collisions make 33% of the scattering of those that carry the heat.", "Half of the heat is carried by phonons below 28 cm⁻¹, and nine tenths below 224, in a spectrum that reaches 267 and whose widest gap runs from 134 to 169. Half is carried by free paths of over 2.1 nm, in modes that hold 2.1% of the heat capacity. Half is carried by phonons that are faster than 1.0 km/s, and half by those that live longer than 1.7 ps. These medians follow whichever modes still carry the heat, so more scattering can raise them.", "By frequency, in steps of 25 cm⁻¹ from zero, the shares of the heat are 47, 18, 6, 0, 4, 0, 2, 11, 2 and 9%, with 1% above 250. By branch, counted from the lowest at each wavevector, the first 6 carry 16, 18, 15, 3, 3 and 5%, and the other 21 together 40%.", "These are the 8 modes with the largest shares of the heat on this mesh of 1,134 wavevectors, each with its number of equivalent wavevectors, its frequency, speed and lifetime, and their joint share: branch 2 at q = (1/9, 0, 0), ×4, 6 cm⁻¹, 1.2 km/s, 36 ps, 3.4%; branch 1 at q = (1/9, 0, 0), ×4, 5 cm⁻¹, 0.97 km/s, 50 ps, 3.2%; branch 3 at q = (1/9, 0, 0), ×4, 12 cm⁻¹, 2.3 km/s, 7.5 ps, 2.8%; branch 1 at q = (1/9, 0, 1/7), ×8, 7 cm⁻¹, 0.94 km/s, 21 ps, 2.0%; branch 3 at q = (1/9, 1/9, 0), ×4, 15 cm⁻¹, 2.0 km/s, 8.7 ps, 1.9%; branch 2 at q = (1/9, 0, 1/7), ×8, 9 cm⁻¹, 1.2 km/s, 11 ps, 1.9%; branch 3 at q = (0, 0, 1/7), ×2, 11 cm⁻¹, 2.5 km/s, 11 ps, 1.8%; branch 3 at q = (1/9, 0, 1/7), ×8, 15 cm⁻¹, 1.9 km/s, 4.2 ps, 1.6%. The modes nearest Γ also stand for the longer waves that the mesh misses, so their shares, and those of the lowest frequencies, depend on the mesh. The four-phonon rates are sampled at random, so the lifetime and share of a mode that is scattered mostly that way can be far off.", "It would be 33% higher without four-phonon scattering, 1% higher with one isotope of each element, and the same by relaxation times, which treat every collision as resisting the flow. Tunnelling between modes gives 45% of it, or 0.12 W/(m K), which is left out of the shares of the heat above. Our own correction for the longest sound waves, which phono3py's mesh samples poorly, gives 5% of the conductivity. In grains of 100 nm, whose walls scatter every phonon, it is 0.26 W/(m K), or 96% as much. That includes 0.12 W/(m K) of tunnelling, which was calculated again with the walls' scattering added to the modes' widths. Of the heat in those grains, tunnelling aside, half is carried below 30 cm⁻¹ and nine tenths below 225, and the lowest three branches carry 45%. With tunnelling, the conductivity within such a grain is 0.28 W/(m K) along a, 0.28 along b and 0.22 along c. Tunnelling isn't calculated again for the mean values without four-phonon scattering and with one isotope of each element, but is held at 0.12 W/(m K).", "By the fitted force constants, the lowest optical mode at Γ is 22 cm⁻¹, moving the atoms mostly perpendicular to c, with 57% of its kinetic energy on Tl and 39% on I; and the lowest mode of the waves that double the cell, at q = (1/2, 0, 1/2), is 16 cm⁻¹, with 70% of its kinetic energy on Tl and 15% on I. Under 40 cm⁻¹ the fit can be off by tens of cm⁻¹, and can hide a weak instability. A mode can be low because its atoms are heavy, so these shares needn't show which atom is held most loosely.", "At 300 K its phonons are strongly damped. Heat then also shifts their frequencies, which is left out, and can change the value by a third or more.", "A separate calculation of its harmonic spectrum, by frozen waves, found no imaginary mode at its own wavevectors."]}, "run_times": {"this_property": ["Drawing of randomly displaced supercells: 1 s on 4 vCPUs (AMD EPYC).", "r²SCAN+rVV10 single point, 38 runs: from 11 s (45 atoms, 4 k-points) to 41 s (45 atoms, 9 k-points) on 16 vCPUs (Intel Xeon), summing to 11 min.", "r²SCAN+rVV10 single point, 98 runs: from 11 s (27 atoms, 4 k-points) to 48 s (36 atoms, 4 k-points) on 4 vCPUs, summing to 41 min.", "r²SCAN DFPT permittivity and Born charges with their ground state (9 atoms, 4×4×4 k-mesh, further k-points of its own for the field's response): 24 s on 16 vCPUs (Intel Xeon).", "phono3py and FourPhonon, phonon Boltzmann transport with three-phonon scattering and randomly sampled four-phonon processes, after a fit of force constants to given forces (9 atoms, 1,134 three-phonon q-points): 3.0 min on 16 vCPUs (AMD EPYC).", "Together these used 6.6 vCPU-hours."]}}